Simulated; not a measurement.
{"formula": "NaNdTiO4", "space_group": "P4/nmm", "property": "lattice thermal conductivity", "of": {"temperature_K": 300}, "method": {"name": "harmonic phonons by finite displacements in r²SCAN", "program": "Our DFT code for the forces and phonopy 4.13 for the interpolation, with our own scripts for the force constants and sums", "known_error": "In our tests of r²SCAN, 11 of 136 crystals with a measured structure had an imaginary mode, and in 7 crystals whose lowest mode was at 20i to 73i cm⁻¹, VASP's lay within 9 cm⁻¹ of it."}, "notes": ["Our tests of these vibrations against measurement had no crystal with a partly filled 4f shell in the core.", "The remaining notes are on the crystal's structure and ground state.", "Nd is calculated as trivalent, with its 4f electrons held in the core, so their moment and levels are left out. Its PAW file is pslibrary's, regenerated with an added f projector that was set by agreement with VASP.", "The gap in r²SCAN is usually too narrow, but the 4f levels that are left out, above all Pr's and Tb's, can really lie inside a wide gap, and make the real one narrower still."], "caution": "Some of these results are doubtful; see the notes after them.", "structure": {"origin_choice": 2, "cell": {"a": 3.722, "c": 13.024}, "sites": [["Na", "2c", 0.25, 0.25, 0.0825], ["Nd", "2c", 0.25, 0.25, 0.3912], ["Ti", "2c", 0.25, 0.25, 0.773], ["O", "2c", 0.25, 0.25, 0.5704], ["O", "2c", 0.25, 0.25, 0.9071], ["O", "4f", 0.75, 0.25, 0.2645]], "relaxed_in": "r²SCAN", "starting_structure": "a calculated one from the Materials Project"}, "values": {"conductivity_W_per_m_K": null}, "ground_state": {"method": "r²SCAN", "program": "our DFT code", "energy_above_hull_meV_per_atom": 0, "magnetic_order_without_4f_moments": "none"}, "notes_on_the_results": {"notes": ["No conductivity was calculated, since the Boltzmann equation needs every phonon to be real.", "There are imaginary modes at 1 of the 8 wavevectors that were calculated. The lowest calculated mode is 36i cm⁻¹ at M. It has 66% of its kinetic energy on O and 32% on Nd, and moves the atoms mostly perpendicular to c. O moves furthest. So the crystal would distort at 0 K, unless zero-point motion prevents it. Heat can make such a structure stable, which harmonic phonons can't show."]}, "run_times": {"this_property": ["Our DFT code, r²SCAN single point (14 atoms, 128 k-points): 22 s on 4 vCPUs (AMD EPYC).", "Our DFT code, r²SCAN single point, 56 runs: from 11 s (14 atoms, 128 k-points) to 51 s (56 atoms, 32 k-points) on 16 vCPUs (AMD EPYC), summing to 25 min.", "Our DFT code, r²SCAN DFPT permittivity and Born charges with their ground state (14 atoms, 50 k-points, 144-point k-mesh for the field's response in a reduced basis, 288-point k-mesh for the sum of the electric susceptibility): 93 s on 16 vCPUs (AMD EPYC).", "phonopy, phonon spectrum and thermal properties from given force constants (14 atoms): 3 s on 4 vCPUs (AMD EPYC).", "phonopy, phonon density of states from given force constants (14 atoms): 2 s on 4 vCPUs (AMD EPYC).", "Together these used 7.1 vCPU-hours."]}}